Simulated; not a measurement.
{"formula": "Li3CuSe2", "space_group": "Ibam", "property": "refractive index and optical absorption", "method": {"name": "r²SCAN by independent particles, moved to HSE06's gap, without excitons, local fields, phonons or spin–orbit coupling", "program": "dft", "known_error": "In our tests on 54 crystals with direct gaps over 1.2 eV, it missed the refractive index measured below the gap by 3% on average, while Abbe numbers were about a quarter too high, and absorption near the edge was often only half the measured."}, "notes": ["The onsets share the error of HSE06's gap. In our tests on 80 compounds of Cu or Ag, HSE06 missed the measured gap by 0.35 eV on average, and was usually too narrow.", "Coordinates of k are in the reciprocal axes of the conventional cell.", "The remaining notes are on the crystal's structure and ground state.", "r²SCAN puts Cu's and Ag's filled d levels too high, so such a compound's gap is typically 0.6 to 1.1 eV too narrow, and can close."], "values": {"refractive_index_at_long_wavelengths": 2.17, "electronic_permittivity": 4.7, "refractive_index_at_589_nm": 2.27, "refractive_index_at_589_nm_by_polarisation": {"along a": 2.27, "along b": 2.26, "along c": 2.27}, "birefringence_at_long_wavelengths": 0.014, "birefringence_at_589_nm": 0.008, "abbe_number": 16, "onset_of_direct_absorption_at_1_per_μm_eV": 3.65, "onset_above_band_gap_eV": 0.53, "onset_of_direct_absorption_at_10_per_μm_eV": 4.14, "direct_absorption_at_589_nm_per_μm": 0, "efficiency_of_an_ideal_solar_cell_0.5_μm_thick_by_direct_absorption_percent": 1.1}, "structure": {"cell": {"a": 5.994, "b": 11.77, "c": 6.314}, "sites": [["Li", "4a", 0, 0, 0.25], ["Li", "8g", 0, 0.2665, 0.25], ["Cu", "4d", 0.5, 0, 0], ["Se", "8j", 0.2266, 0.1333, 0]], "relaxed_in": "r²SCAN", "starting_structure": "a calculated one, made by putting other elements into a structure from the Materials Project or the Crystallography Open Database and relaxing it with the learned potential PET-OMat"}, "ground_state": {"method": "r²SCAN", "program": "dft", "energy_above_hull_meV_per_atom": 38, "magnetic_order": "none"}, "notes_on_the_results": {"notes": ["Every transition is moved up by 0.82 eV, which makes the least direct gap 3.15 eV, as in HSE06. The band gap in HSE06 is 3.12 eV, and without phonons nothing is absorbed between the two.", "The transition across r²SCAN's least direct gap, at the zone-boundary point k = (0, 1, 0), is weak: its Kane energy 2|p|²/m is 0.21 eV, as a mean over polarisations (0.00 along a, 0.64 along b and 0.00 along c). The first transition at that point whose mean Kane energy is 1 eV or more lies 0.73 eV higher.", "Direct absorption that is under 1 per μm, but can still matter in a thick piece, begins at the least direct gap of 3.15 eV.", "Some polarisation reaches 1 per μm at 3.49 eV, and at 3.84 eV all of them do, a spread of 0.35 eV. By axis, it is first reached at 3.49 eV along a, 3.84 eV along b and 3.76 eV along c.", "Up to 10 eV, the mean ε₂, smoothed by 0.1 eV, has peaks of 7.5 at 4.9 eV, 7.7 at 6.6 eV and 6.1 at 7.9 eV.", "Sunlight (AM1.5G) offers 1.3 mA/cm² above the band gap of 3.12 eV, of which a film 500 nm thick on a mirror, with no reflection at its front, absorbs 0.4. With only the radiative loss of a perfect absorber with that gap, a film's efficiency would be 1.1%."]}, "run_times": {"this_property": ["HSE06 single point with band energies (12 atoms, 48 k-points, bands at 2 k-points): 12 s on 16 vCPUs (AMD EPYC).", "r²SCAN single point with independent-particle optics (12 atoms, 75 k-points, 105 bands, k·p interpolation between the k-points): 51 s on 4 vCPUs (Intel Xeon).", "r²SCAN single point with independent-particle optics (12 atoms, 75 k-points, 1 k-point for the optics, 20 empty bands): 16 s on 4 vCPUs (Intel Xeon).", "Together these used 7.7 vCPU-minutes."]}}